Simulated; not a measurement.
{"formula": "CuInCrS4", "space_group": "Imma", "property": "plasma frequency and Fermi velocity", "method": {"name": "r²SCAN", "program": "The DFT code and BoltzTraP2 26.3.1", "known_error": "In our tests on 28 metals, its plasma frequencies missed the measured ones by 13% in the median and were mostly too high, most of all in the magnets Fe and FeSn, at 1.7 and 2.6 times the measured."}, "notes": ["BoltzTraP2 interpolated the bands from 171 irreducible k-points. The sums over the Fermi surface are at 300 K, without spin–orbit coupling. The plasma frequency is Drude's, unscreened. All electrons are taken to have one mean free path λ, which isn't calculated. Correlations that make electrons heavier are left out.", "These are the figures of the magnetic order that is given, and can change much with that order.", "The remaining notes are on the crystal's structure and ground state.", "Without a U, r²SCAN can turn an insulating sulfide or selenide with moments into a metal, as r²SCAN did GaV₄S₈ in our tests, though most such metals had no gap in HSE06 either.", "r²SCAN can give a metal moments that are too large, or that the real one lacks, and can choose the wrong order."], "values": {"plasma_frequency_eV": 1.79, "rms_fermi_velocity_1e5_m_per_s": 2.32, "resistivity_times_mean_free_path_1e-16_ohm_m2": 37.6, "lowest_plasma_frequency_eV": 1.64, "highest_plasma_frequency_eV": 1.91, "resistivity_times_mean_free_path_along_best_axis_1e-16_ohm_m2": 34.0, "resistivity_times_mean_free_path_along_worst_axis_1e-16_ohm_m2": 43.4, "spin_polarisation_of_current_percent": 91}, "structure": {"cell": {"a": 7.102, "b": 7.281, "c": 10.278}, "sites": [["Cu", "4e", 0, 0.25, 0.6267], ["In", "4a", 0, 0, 0], ["Cr", "4c", 0.25, 0.25, 0.25], ["S", "8h", 0, 0.0207, 0.2524], ["S", "8i", 0.2444, 0.25, 0.484]], "relaxed_in": "r²SCAN", "starting_structure": "a calculated one from the Alexandria database"}, "ground_state": {"method": "r²SCAN", "program": "dft", "energy_above_hull_meV_per_atom": 69, "magnetic_order": "ferrimagnetic"}, "notes_on_the_results": {"notes": ["The plasma frequency is 1.91 eV along a, 1.81 along b and 1.64 along c, with a root mean square of 1.79.", "The resistivity times λ is 34.0 × 10⁻¹⁶ Ω m² along a, 36.6 along b and 43.4 along c, with a harmonic mean of 37.6.", "The mean plasma frequency is 1.75 eV for the majority spin and 0.38 eV for the minority spin, which add in squares. In these sums the two spins have 0.37 and 0.06 states per eV and atom, with root-mean-square velocities of 2.44 and 1.33 × 10⁵ m/s. With one relaxation time, the current's spin polarisation is 91%, in favour of the majority spin."]}, "run_times": {"this_property": ["r²SCAN single point with band energies, 3 runs (14 atoms, 384 k-points, spin-polarised): from 25 s (bands at 58 k-points) to 68 s (bands at 320 k-points) on 16 vCPUs (AMD EPYC), summing to 2.2 min.", "BoltzTraP2, band interpolation and Boltzmann transport, 2 runs (14 atoms, 13 bands): 4 s (58 irreducible k-points) and 4 s (171 irreducible k-points) on 4 vCPUs (AMD EPYC).", "Together these used 36 vCPU-minutes."]}}